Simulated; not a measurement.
{"formula": "Sr2InOsO6", "space_group": "P2_1/c", "property": "electronic permittivity and Born charges", "method": {"name": "HSE06 perturbation theory, with the ions held, on the structure from r²SCAN, in its magnetic order and averaged over that order's domains", "program": "dft", "known_error": "In our tests of HSE06 on 15 magnetic insulators, beside four in which it gave no value or didn't finish, the electronic permittivity was typically 6% from the measured one, and no crystal's mean error was much over 10%, except in two compounds of Eu, whose values were 20 and 51% too high, but no tested crystal had a moment on a 4d or 5d metal."}, "notes": ["The indices and the reflectance, at normal incidence, hold well below the gap and above the vibrations, and the polarisability is by Clausius and Mossotti's relation. A single permittivity is a mean over directions, and the single index and the reflectance follow from the mean electronic permittivity. The principal indices are listed lowest first, and the birefringence is their spread.", "Tensors have x along a and y in the plane of a and b, and a Born tensor is that of the atom at its site's listed position, with a row for each direction of the field. An element's sites are numbered in the structure's order.", "The structure's stability wasn't tested in HSE06.", "The values leave out spin–orbit coupling.", "The remaining notes are on the crystal's structure and ground state.", "With spin–orbit coupling a gap in r²SCAN is usually too narrow, so it needn't be nearer the real one than the gap without.", "The magnetic orders were compared without spin–orbit coupling, which is strong on Os, and can change which is lowest.", "r²SCAN can choose the wrong magnetic order, or give one to a crystal that really has none."], "caution": "Some of these results are doubtful; see the notes after them.", "values": {"electronic_permittivity": 4.59, "refractive_index": 2.14, "principal_refractive_indices": [2.136, 2.145, 2.145], "birefringence": 0.01, "reflectance_below_the_gap": 0.132, "electronic_polarisability_Å3_per_formula_unit": 17.1, "electronic_permittivity_tensor": [[4.6, 0, -0.01], [0, 4.6, 0], [-0.01, 0, 4.57]], "born_charges_e": [{"site": "Sr", "mean": 2.52, "tensor": [[2.56, -0.13, -0.08], [-0.16, 2.51, 0.06], [0.05, 0.12, 2.5]]}, {"site": "In", "mean": 4.36, "tensor": [[4.35, -0.3, 0.46], [0.28, 4.37, 0.01], [-0.4, 0.08, 4.36]]}, {"site": "Os", "mean": 5.71, "tensor": [[5.74, -0.28, -0.43], [0.18, 5.67, -0.03], [0.33, -0.06, 5.72]]}, {"site": "O1", "mean": -2.52, "tensor": [[-1.8, -0.02, -0.4], [-0.07, -1.6, 0.11], [-0.47, 0.12, -4.15]]}, {"site": "O2", "mean": -2.52, "tensor": [[-3.19, 1.19, 0.23], [1.25, -2.66, -0.19], [0.25, -0.12, -1.69]]}, {"site": "O3", "mean": -2.52, "tensor": [[-2.61, -1.23, 0.24], [-1.22, -3.26, 0.34], [0.21, 0.27, -1.69]]}]}, "structure": {"cell": {"a": 5.701, "b": 5.718, "c": 9.858, "beta": 125.16}, "sites": [["Sr", "4e", 0.2566, 0.0318, 0.7502], ["In", "2a", 0, 0, 0], ["Os", "2d", 0.5, 0, 0.5], ["O", "4e", 0.1914, 0.0145, 0.2614], ["O", "4e", 0.263, 0.7049, 0.0361], ["O", "4e", 0.3348, 0.226, 0.0376]], "relaxed_in": "r²SCAN", "starting_structure": "a calculated one from the Materials Project"}, "ground_state": {"method": "r²SCAN", "program": "dft", "energy_above_hull_meV_per_atom": 0, "magnetic_order": "antiferromagnetic"}, "notes_on_the_results": {"notes": ["Where the gap without exact exchange is narrow or closed, as it is here, HSE06's electronic permittivity can be far off.", "The remaining notes are on the crystal's structure and ground state.", "Learned potentials relaxed some other structures of this formula and put them higher, and DFT didn't calculate them, so one may still be lower.", "The ground state's band edges weren't searched for again with spin–orbit coupling, so its gap with that may be too wide.", "Without a U, the gap in r²SCAN of a compound with moments on an open d shell can be several times too narrow."]}, "run_times": {"this_property": ["HSE06 single point (40 atoms, 16 k-points, spin-polarised): 1.8 min on 16 vCPUs (AMD EPYC).", "HSE06 DFPT permittivity and Born charges with their ground state (40 atoms, 16 k-points, further k-points of its own for the field's response, spin-polarised): 19 min on 32 vCPUs (AMD EPYC).", "Together these used 11 vCPU-hours."]}}